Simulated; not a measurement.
{"formula": "BaSr4Au2O8", "space_group": "I4/mmm", "property": "point defect", "of": {"defect": "Ba on Au's site"}, "method": {"name": "r²SCAN supercell at one k-point, searched from several starting structures in PBEsol, relaxed in VASP, given its energies by single points in our DFT code, corrected for its size, and set against HSE06's band edges", "program": "VASP 6.6.1 for the supercells' structures, with our DFT code for their energies, our DFT code for the band edges and the permittivity, and pydefect 0.10.1 for the correction", "known_error": "This sort of defect wasn't checked systematically, but donors' levels deeper than 0.1 eV were 0.4 eV from measured ones on average, and anion vacancies' 0.6 eV; formation energies were 0.5 eV off for Schottky and Frenkel pairs, nearly all in halides, and a like calculation of neutral oxygen vacancies was 0.8 eV off. All those tests but the oxygen vacancies' had VASP's energies for the supercells, and not our DFT code's. The cells weren't relaxed again in our DFT code, which would usually change the energies only slightly. A capture's relaxation and emission peak are more sensitive to that."}, "notes": ["Charges from +1 to −1 were calculated, in a supercell of 60 atoms whose images lie 10.7 Å apart. There, at one mean-value k-point, away from Γ, VASP relaxed eleven defect structures with PBEsol, and then, with r²SCAN, the best at each charge that the defect held. A relaxation stops, often at its first step in the second functional, once it is predicted to gain under 4 meV more in the first or 8 meV in the second, and that gain is counted. One that runs out of steps may have up to 50 meV left. The size correction (after Kumagai and Oba) uses a static permittivity of 12.4 to 13.4 by axis.", "Each charge's spin was chosen at a k-point that splits degenerate levels, and in PBEsol unless another came close there, so a higher one may be the true one. Only the nearest neighbours are listed, so longer bonds may be left out. HSE06 often makes so wide a gap too narrow, by a few tenths of an eV or, in the widest, by over 2 eV, so levels may lie further from one edge or both than is given, and one just inside the true gap may be missed. The edges' error also passes into the formation energies of charged states, and of those with a shallow or localised carrier.", "The remaining notes are on the crystal's structure and ground state.", "In our tests on compounds of Rh, Ir, Pd, Pt or Au with oxygen or a halogen, the gap in r²SCAN was typically 30 to 50% narrower than HSE06's, which may itself be too wide."], "caution": "Some of these results are doubtful; see the notes after them.", "structure": {"cell": {"a": 8.434, "c": 6.584}, "sites": [["Ba", "2a", 0, 0, 0], ["Sr", "8h", 0.2784, 0.2784, 0], ["Au", "4d", 0, 0.5, 0.25], ["O", "16n", 0, 0.2603, 0.2432]], "relaxed_in": "r²SCAN", "starting_structure": "a calculated one, made by putting other elements into a structure from the Materials Project or the Crystallography Open Database and relaxing it with the learned potential PET-OMat"}, "values": {"host_band_gap_eV": 3.02, "stable_charges": [0, -1], "further_charges_may_be_stable": true, "transition_levels": [{"charges": "0/-1", "above_valence_band_eV": 1.39, "below_conduction_band_eV": 1.63}], "formation_energy_with_fermi_level_at_valence_band_top_eV": {"0": 3.86, "-1": 5.25}, "formation_energy_with_fermi_level_in_mid_gap_eV": 3.74, "growth_for_these_energies": {"favours_the_defect": "most", "chemical_potentials_from_elements_at_0_K_eV": {"Ba": -4.64, "Au": -0.01}, "in_equilibrium_with": ["O₂ gas at 1000 K and 1 bar", "solid SrO from the Materials Project", "solid Ba₂AuO₃ (structure by analogy)"]}, "opposite_growth": {"chemical_potentials_from_elements_at_0_K_eV": {"Ba": -4.66, "Au": 0.0}, "in_equilibrium_with": ["elemental Au", "O₂ gas at 1000 K and 1 bar", "solid SrO from the Materials Project"], "adds_to_formation_energy_eV": 0.02}, "unpaired_electrons": {"0": 1, "-1": 0}, "capture_of_a_carrier": {"charge_before": 0, "captures": "electron", "zero_phonon_line_eV": 1.63, "relaxation_energy_eV": 0.71, "mean_phonon_energy_meV": 46, "huang_rhys_factor": 15.6, "classical_barrier_to_nonradiative_capture_eV": 0.29, "emission_peak_if_radiative_eV": 0.91, "emission_width_at_300_K_eV": 0.51}}, "ground_state": {"method": "r²SCAN", "program": "our DFT code", "energy_above_hull_meV_per_atom": 0, "magnetic_order": "none"}, "notes_on_the_results": {"notes": ["Aligned by the mean electrostatic potential, HSE06's valence-band top lies 0.87 eV below r²SCAN's, and its conduction-band bottom 0.40 eV above r²SCAN's, whose gap is 1.74 eV with the supercell's settings. These values leave out spin–orbit coupling, which narrows the ground state's gap by 0.04 eV. Unless it is said below, a deep level stays put while those edges move, so its depth changes by that edge's shift.", "The formation energies and levels are from single points in our DFT code with r²SCAN, at the same k-point, on the structures that VASP relaxed: the perfect cell's and the defect's at charges of +1, 0 and −1, and also as the trapped hole distorts it. The elements' energies are our DFT code's too, as the chemical potentials are. The structures, the spins, the orbitals that decide which states count and the relaxation that follows a capture are VASP's. So are r²SCAN's own gap and band edges above, and the energy by which the perfect crystal traps a carrier, which therefore compares only roughly with the energies here.", "At a charge of −1, it has 4 O at 2.45 Å, where Au had 4 O at 2.02 Å, and lies 0.4 Å off the site. At a charge of 0, with one unpaired electron and 82% of the atoms' spin on two O, it has 4 O at 2.35 to 2.44 Å, where Au had 4 O at 2.02 Å, and lies 0.3 Å off the site. At a charge of +1, with two unpaired electrons and 84% of the atoms' spin on four O, it has 4 O at 2.33 Å, where Au had 4 O at 2.02 Å.", "At a charge of 0 the defect can capture an electron from the conduction-band bottom, which frees 1.63 eV. The atoms then move, by 3.5 amu^½ Å in mass-weighted distance, and give 0.71 eV to phonons, so the emission peaks at 0.91 eV. Of that relaxation, 0.32 eV is the correction for the cell's size, mostly for the ions' polarisation beyond it. The motion and its forces are only those within the cell. By the forces that set off that motion, the phonons' mean energy is 46 meV, and so the Huang–Rhys factor is 16. That makes the band 0.43 eV wide at half its height in the cold, and 0.51 eV at 300 K. The two states' parabolas cross 0.29 eV up, which is the classical barrier to capture without light. Any error in HSE06's gap passes into these energies. Stiff modes rule the phonons' mean energy, so the Huang–Rhys factor is a lower bound. The electron is taken from its band's edge, though by this method it first traps itself in this crystal, by perhaps 0.25 eV, which would lower the zero-phonon line by as much. In our tests in GaN, this method's emission peaks were 0.15 to 0.9 eV too low.", "At a charge of +1, but for the move of the valence-band top to HSE06's, holes are bound hardly more deeply than in the perfect crystal, if at all, and may lie on the host. So that charge isn't counted. Whether a charge more positive than 0 is stable isn't known, since that turns on an energy that this method can't give.", "These numbers aren't settled, and are only for information. With the Fermi level at the valence-band top, the formation energy came out at 2.76 eV at a charge of +1. Counted from the valence-band top, the runs put the level (+1/0) at 1.10 eV.", "O₂ is taken as no richer than at 1000 K and 1 bar, and all else is at 0 K. The supercell's shape and volume were held, and the strain around this Ba reaches its images, so the formation energies may be too high or too low."]}, "run_times": {"this_property": ["Our DFT code, r²SCAN single point (15 atoms, 45 k-points): 9 s on 4 vCPUs (Intel Xeon).", "Our DFT code, HSE06 single point with band energies (15 atoms, 45 k-points, bands at 1 k-point): 44 s on 16 vCPUs (AMD EPYC).", "Our DFT code, r²SCAN single point with band energies (15 atoms, 5×5×5 k-mesh, bands at 4 k-points): 12 s on 4 vCPUs (Intel Xeon).", "Our DFT code, r²SCAN DFPT Γ-point phonons, permittivity and Born charges with their ground state (15 atoms, 4×4×4 k-mesh, further k-points of its own for the field's response): 43 s on 16 vCPUs (AMD EPYC).", "pydefect, finite-size charge corrections, 20 runs: 2 to 4 s each on 4 vCPUs (AMD EPYC), summing to 57 s.", "Our DFT code, r²SCAN single point, 5 runs (60 atoms, 1 k-point): from 33 s (charged cell) to 1.8 min (spin-polarised, charged cell) on 4 vCPUs (Intel Xeon), summing to 5.1 min.", "Our DFT code, r²SCAN single point with band energies (15 atoms, 5×5×5 k-mesh, bands at 14 k-points): 32 s on 4 vCPUs (Intel Xeon).", "Its runs, timed or not, include those on the perfect crystal, and any on an element, but not those behind its hull of competing phases."]}}